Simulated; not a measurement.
{"formula": "PdS2O7", "space_group": "P2_1/c", "property": "spin–orbit splittings at the band edges", "method": {"name": "r²SCAN with spin–orbit coupling", "program": "dft", "known_error": "In our tests on 11 semiconductors with no atom heavier than tellurium, r²SCAN's split-off energies were typically 5% under the measured ones (in Carrier and Wei, arXiv:cond-mat/0403409), while its gaps are usually too narrow, and its spin splittings have had only one test against measurement (Sakano et al., arXiv:1205.3005)."}, "notes": ["The bands, and so the gap, were made self-consistent with spin–orbit coupling, with no atom moved.", "The crystal has an inversion, which with time reversal keeps every level twofold, so no band's spins are split.", "Coordinates of k are in the reciprocal axes of the conventional cell.", "The remaining notes are on the crystal's structure and ground state.", "A crystal with this formula and space group has been made, but this one began from another, predicted structure, and needn't have the same arrangement of atoms.", "In our tests on compounds of Rh, Ir, Pd, Pt or Au with oxygen or a halogen, the gap in r²SCAN was typically 30 to 50% narrower than HSE06's, which may itself be too wide."], "values": {"r²SCAN_gap_without_the_coupling_eV": 1.23, "r²SCAN_gap_with_the_coupling_eV": 1.2, "valence_top_at": "zone-boundary point k = (0.5, 0, 0)", "conduction_bottom_at": "near k = (0.42, 0.17, −0.33)", "valence_spin_splitting_meV": 0, "valence_spin_splitting_coefficient_α_eV_Å": 0, "conduction_spin_splitting_meV": 0, "conduction_spin_splitting_coefficient_α_eV_Å": 0}, "structure": {"cell": {"a": 5.38, "b": 13.211, "c": 8.925, "beta": 123.01}, "sites": [["Pd", "4e", 0.1739, 0.1425, 0.327], ["S", "4e", 0.1755, 0.6906, 0.5845], ["S", "4e", 0.4262, 0.0311, 0.7017], ["O", "4e", 0.1124, 0.1753, 0.0845], ["O", "4e", 0.1422, 0.7448, 0.2058], ["O", "4e", 0.235, 0.1072, 0.5645], ["O", "4e", 0.2401, 0.5788, 0.6826], ["O", "4e", 0.3242, 0.0096, 0.8149], ["O", "4e", 0.4212, 0.7119, 0.5709], ["O", "4e", 0.4748, 0.5564, 0.1195]], "relaxed_in": "r²SCAN", "starting_structure": "a calculated one from the Open Quantum Materials Database"}, "ground_state": {"method": "r²SCAN", "program": "dft", "energy_above_hull_meV_per_atom": 39, "magnetic_order": "none"}, "notes_on_the_results": {"notes": ["Without the coupling, neither edge is a threefold level that lies clear of the other bands, so no split-off energy is given.", "The remaining notes are on the crystal's structure and ground state.", "The crystal lies 39 meV per atom above another structure of this formula, one from the Materials Project in space group P2_1/c too but with its atoms arranged differently."]}, "run_times": {"this_property": ["r²SCAN+SOC single point with band energies (40 atoms, 24 k-points, with a search for the band edges over many further k-points): 41 s on 16 vCPUs (Intel Xeon)."]}}